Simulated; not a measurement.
{"formula": "ThZrN2Te", "space_group": "P2_1/m", "property": "relaxed structure and formation energy", "method": {"name": "r²SCAN", "program": "our DFT code", "known_error": "On compounds other than oxides and halides in our tests, it missed measured formation enthalpies by 0.06 eV per atom and volumes by 1.6% on average. Its competing phases and elements may have used any of our builds. Put on one zero, their energies agreed within 0.13 meV per atom in nine of ten, but about one magnetic run in fifty ended in another state."}, "notes": ["The values with spin–orbit coupling rest on a further run, with no atom moved. All the others leave it out. In our tests on ThN and ThTe, the coupling raised the formation energy by 0.01 eV per atom in our DFT code, but by 0.06 and 0.03 in VASP.", "The hull is built from a list of measured and predicted phases of these elements, in the same method. Most of those were relaxed by a learned potential and then loosely by DFT, which in a few left the potential's cell as it was.", "In our tests the cohesive energies of 22 transition metals missed by 0.4 eV per atom on average, and a compound carries its elements' errors in proportion.", "In our tests the cohesive energies of Th to Cm missed by up to 1 eV per atom.", "A label such as N1 counts that element's sites, in the structure's order.", "Our list of phases has no other structure of this formula, so none was compared.", "Thorium has no stable isotope, so this crystal is radioactive.", "The gap in r²SCAN is typically 20 to 30% too narrow, by our tests."], "values": {"formation_energy_eV_per_atom": -1.853, "energy_above_hull_meV_per_atom": 14, "cohesive_energy_eV_per_atom": 6.55, "band_gap_eV": 1.45, "gap_is_direct": false, "least_direct_gap_eV": 2.08, "density_g_per_cm3": 7.52, "volume_Å3_per_atom": 21.15, "magnetic_order": "none", "formation_energy_with_spin_orbit_eV_per_atom": -1.851, "band_gap_with_spin_orbit_eV": 1.43, "least_direct_gap_with_spin_orbit_eV": 2.0, "dimensions_of_bonding": 3, "is_polar": false, "nearest_neighbours_Å": {"Zr–N": 2.08, "Th–N": 2.33, "Zr–Te": 3.02}, "neighbours": {"Th": "4 N (2 at 2.33, 1 at 2.37 and 1 at 2.39 Å) and 3 Te (1 at 3.34 and 2 at 3.39 Å) [1 more Te at 4.23 Å]", "Zr": "4 N (1 at 2.08, 1 at 2.13 and 2 at 2.20 Å), 3 Te (1 at 3.02 and 2 at 3.64 Å), 2 Zr at 3.29 Å and 2 Th at 3.50 Å", "N1": "1 Zr at 2.13 Å and 3 Th (2 at 2.33 and 1 at 2.37 Å)", "N2": "3 Zr (1 at 2.08 and 2 at 2.20 Å) and 1 Th at 2.39 Å", "Te": "3 Zr (1 at 3.02 and 2 at 3.64 Å) and 3 Th (1 at 3.34 and 2 at 3.39 Å)"}, "shortest_distances_of_other_pairs_Å": {"Th–Th": 3.66}, "lowest_mixture_of_other_formulas": [{"formula": "Th2N2Te", "space_group": "I4/mmm", "share_of_atoms": 0.5, "formation_energy_eV_per_atom": -2.082, "structure_is_from": "the Materials Project"}, {"formula": "Zr2N2Te", "space_group": "P6_3/mmc", "share_of_atoms": 0.5, "formation_energy_eV_per_atom": -1.652, "structure_is_by_analogy": true}], "energy_above_that_mixture_meV_per_atom": 14}, "structure": {"cell": {"a": 7.006, "b": 4.138, "c": 7.777, "beta": 110.31}, "sites": [["Th", "2e", 0.176, 0.25, 0.4299], ["Zr", "2e", 0.1317, 0.25, 0.9205], ["N", "2e", 0.9855, 0.25, 0.6298], ["N", "2e", 0.9818, 0.25, 0.1095], ["Te", "2e", 0.5329, 0.25, 0.2356]], "relaxed_in": "r²SCAN", "before_relaxation": {"source": "a calculated one from the Alexandria database", "space_group": "P2_1/m", "cell": {"a": 6.969, "b": 4.143, "c": 7.795, "beta": 109.51}, "sites": [["Th", "2e", 0.1772, 0.25, 0.4284], ["Zr", "2e", 0.1339, 0.25, 0.9172], ["N", "2e", 0.9829, 0.25, 0.627], ["N", "2e", 0.9858, 0.25, 0.1129], ["Te", "2e", 0.5382, 0.25, 0.232]]}}, "notes_on_the_results": {"notes": ["DFT reaches this structure both by itself and after a learned potential has taken the relaxation's first steps. No distortion of lower symmetry was looked for, except any that an order of spins or orbitals brings, so the crystal may be unstable against one.", "Through its 4 N and 3 Te, Th shares a face with 1 Zr, edges with 6 Th and 3 Zr, and corners with 6 Zr. Through its 4 N and 3 Te, Zr shares a face with 1 Th, edges with 3 Th and 6 Zr, and corners with 6 Th.", "The formation energy is relative to fcc Th, ω-Zr (lower in r²SCAN than its usual form), N₂ molecules and trigonal Te.", "No moments survive from a start with parallel spins.", "The band gap is indirect, from the zone-boundary point k = (0.5, 0, −0.5) to a point near k = (0.5, 0.45, −0.5). The least direct gap lies at Γ. Here k is in the reciprocal axes of the conventional cell."]}, "run_times": {"relaxation_and_ground_state": ["The learned potential PET-MAD, first guess at the structure, which DFT may not use (10 atoms): 11 s on 4 vCPUs (Intel Xeon).", "Our DFT code, r²SCAN single point, 4 runs (10 atoms): from 15 s (32 k-points) to 36 s (180 k-points) on 4 vCPUs (Intel Xeon), summing to 1.9 min.", "Our DFT code, r²SCAN relaxation, 2 runs (10 atoms): 25 s (32 k-points, 5 steps) and 27 s (50 k-points, 8 steps) on 4 vCPUs (Intel Xeon).", "Our DFT code, r²SCAN single point with band energies (10 atoms, 50 k-points, bands at 116 k-points): 12 s on 16 vCPUs (Intel Xeon).", "Our DFT code, r²SCAN single point with band energies, 2 runs (10 atoms, 50 k-points): 10 s (bands at 8 k-points) and 11 s (bands at 27 k-points) on 4 vCPUs (Intel Xeon).", "Our DFT code, r²SCAN+SOC single point with band energies (10 atoms, 32 k-points, bands at 15 k-points): 14 s on 16 vCPUs (Intel Xeon).", "Together these used 20 vCPU-minutes."]}}